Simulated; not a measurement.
{"formula": "C9H12O4", "space_group": "P-1", "property": "refractive index and optical absorption", "method": {"name": "r²SCAN+rVV10 by independent particles, moved to HSE06's gap, without excitons, local fields, phonons or spin–orbit coupling", "program": "dft", "known_error": "In our tests on three crystals of molecules or rare-gas atoms the refractive index was 6 to 9% too high, partly because their relaxed cells are denser than the measured ones."}, "notes": ["Local fields, which are strong in a molecule or a molecular ion, would lower the index most along its bonds, and can halve the birefringence, though they hardly changed a carbonate's.", "The onsets rest on HSE06's gap, which is too narrow in such crystals, and leave out excitons, which lower a real edge and so take back much of that error, or reverse it. In our two tests, that gap lay 0.3 and 0.4 eV above the measured edge of absorption.", "The remaining notes are on the crystal's structure and ground state.", "In a crystal of molecules, the gap in r²SCAN+rVV10 was typically 35 to 45% narrower than by G₀W₀ in our tests."], "values": {"refractive_index_at_long_wavelengths": 1.62, "electronic_permittivity": 2.63, "refractive_index_at_589_nm": 1.64, "refractive_index_at_589_nm_by_polarisation": {"nearly perpendicular to the ac plane": 1.58, "at 34° from c": 1.66, "at 38° from a": 1.69}, "birefringence_at_long_wavelengths": 0.095, "birefringence_at_589_nm": 0.107, "abbe_number": 47, "onset_of_direct_absorption_at_1_per_μm_eV": 4.81, "onset_above_band_gap_eV": 0.14, "onset_of_direct_absorption_at_10_per_μm_eV": 6.05, "direct_absorption_at_589_nm_per_μm": 0, "efficiency_of_an_ideal_solar_cell_0.5_μm_thick_by_direct_absorption_percent": 0.0}, "structure": {"cell": {"a": 6.421, "b": 6.846, "c": 10.689, "alpha": 75.34, "beta": 85.48, "gamma": 71.15}, "sites": [["C", "2i", 0.0326, 0.4143, 0.2242], ["C", "2i", 0.0526, 0.4164, 0.7018], ["C", "2i", 0.0661, 0.7631, 0.7373], ["C", "2i", 0.1783, 0.4263, 0.1291], ["C", "2i", 0.3057, 0.3265, 0.7066], ["C", "2i", 0.3166, 0.671, 0.7492], ["C", "2i", 0.3883, 0.1845, 0.6122], ["C", "2i", 0.3899, 0.1858, 0.8398], ["C", "2i", 0.4076, 0.5088, 0.6678], ["H", "2i", -0.0193, 0.2882, 0.7364], ["H", "2i", 0.0004, 0.878, 0.7965], ["H", "2i", 0.0072, 0.4873, 0.5999], ["H", "2i", 0.0245, 0.8479, 0.6361], ["H", "2i", 0.2422, 0.5596, 0.1011], ["H", "2i", 0.2374, 0.3017, 0.0773], ["H", "2i", 0.3462, 0.9605, 0.9753], ["H", "2i", 0.3631, 0.5967, 0.8505], ["H", "2i", 0.3933, 0.7961, 0.7182], ["H", "2i", 0.365, 0.5875, 0.5662], ["H", "2i", 0.3541, 0.0201, 0.4349], ["H", "2i", 0.4135, 0.5565, 0.3242], ["O", "2i", 0.2704, 0.1765, 0.53], ["O", "2i", 0.2776, 0.0556, 0.8901], ["O", "2i", 0.4017, 0.9239, 0.3731], ["O", "2i", 0.4495, 0.808, 0.1082]], "relaxed_in": "r²SCAN+rVV10", "starting_structure": "a measured one from the Crystallography Open Database"}, "ground_state": {"method": "r²SCAN+rVV10", "program": "dft", "energy_above_hull_meV_per_atom": 150, "magnetic_order": "none"}, "notes_on_the_results": {"notes": ["Every transition is moved up by 0.97 eV, which makes the least direct gap 4.74 eV, as in HSE06. The band gap in HSE06 is 4.67 eV, and without phonons nothing is absorbed between the two.", "The transition across r²SCAN+rVV10's least direct gap, at Γ, is forbidden or nearly so: its Kane energy 2|p|²/m is under 0.01 eV. The first transition at that point whose mean Kane energy is 1 eV or more lies 1.12 eV higher.", "Some polarisation reaches 1 per μm at 4.78 eV, and at 6.23 eV all of them do, a spread of 1.45 eV. The first polarisation lies nearly perpendicular to the ab plane and the last at 14° from b, 83° apart. In between, the strongest absorption falls back to 1.6 per μm, at 5.01 eV.", "Up to 12 eV, the mean ε₂, smoothed by 0.1 eV, has peaks of 2.0 at 6.4 eV, 1.3 at 7.0 eV, 1.9 at 7.9 eV and 1.6 at 8.7 eV.", "The remaining notes are on the crystal's structure and ground state.", "Its volume ends 9% smaller than in the measured structure from which it began. The calculation leaves out thermal and zero-point expansion."]}, "run_times": {"this_property": ["HSE06 single point with band energies (50 atoms, 18 k-points, bands at 6 k-points): 23 s on 16 vCPUs (AMD EPYC).", "r²SCAN+rVV10 single point with independent-particle optics (50 atoms, 40 k-points, 184 bands, k·p interpolation between the k-points): 33 s on 16 vCPUs (AMD EPYC).", "r²SCAN+rVV10 single point with independent-particle optics (50 atoms, 40 k-points, 1 k-point for the optics, 73 empty bands): 25 s on 16 vCPUs (AMD EPYC).", "Together these used 22 vCPU-minutes."]}}